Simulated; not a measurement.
{"formula": "Ba2ScWO6", "space_group": "R-3m", "property": "quasiparticle band gap", "method": {"name": "G₀W₀ from HSE06, without phonons or spin–orbit coupling", "program": "VASP 6.6.1", "known_error": "We have no test on such magnets, and in our tests on 15 magnetic insulators of 3d metals, G₀W₀ from HSE06 was within 0.45 eV of the measured gap, mostly an optical one, in five of divalent manganese, and 0.8 to 1.8 eV too wide in the others, but in one more, which r²SCAN leaves nearly without a gap, it was 1.1 eV too narrow."}, "notes": ["The d orbitals of W are filled as in the ground state, but neither HSE06 nor G₀W₀ has a U.", "Whether the gap is direct is judged in the zone of the magnetic cell, which is twice as large as the crystal's primitive cell and folds its bands.", "Spin–orbit coupling on W could move the gap by tenths of an eV or more, either way.", "VASP gives the quasiparticle levels, in the ground state's magnetic order, and our own scripts extrapolate them in k-points and basis and interpolate them between k-points.", "The remaining notes are on the crystal's structure and ground state.", "The gap in r²SCAN+U may be too narrow, but a U on Mo or W can also open a gap in a crystal that is really a metal.", "The magnetic orders were compared without spin–orbit coupling, which is strong on W, and can change which is lowest.", "r²SCAN+U can choose the wrong magnetic order, or give one to a crystal that really has none.", "A U can give moments to a compound with one d electron that really has none, as it does the metal SrVO₃, and VO₂, whose ions really pair.", "With a U, an order of the d orbitals can distort a crystal far more than it really does."], "caution": "Some of these results are doubtful; see the notes after them.", "structure": {"cell": {"a": 5.835, "c": 14.033}, "sites": [["Ba", "6c", 0, 0, 0.2511], ["Sc", "3a", 0, 0, 0], ["W", "3b", 0, 0, 0.5], ["O", "18h", 0.1625, 0.8375, 0.5793]], "relaxed_in": "r²SCAN+U (U = 3 eV on W)", "starting_structure": "a calculated one, made by putting other elements into a structure from the Materials Project or the Crystallography Open Database and relaxing it with the learned potential PET-OMat"}, "values": {"band_gap_eV": 1.05, "gap_type": "indirect", "least_direct_gap_eV": 1.62, "numerical_error_eV": 0.26, "band_gap_with_spin_orbit_eV": null, "band_gap_in_HSE06_eV": 0.63, "quasiparticle_weight_at_valence_top": 0.75, "quasiparticle_weight_at_conduction_bottom": 0.78}, "ground_state": {"method": "r²SCAN+U", "program": "our DFT code", "energy_above_hull_meV_per_atom": 14, "band_gap_eV": 0.76, "band_gap_with_spin_orbit_eV": 0.66, "magnetic_order": "antiferromagnetic"}, "notes_on_the_results": {"notes": ["By their charge within the atoms' spheres, at the nearest k-points that were calculated, the states at the top are 55% W d and 22% O p, and those at the bottom 44% W d and 14% Sc d. In these runs HSE06's own gap is 0.63 eV. The electrons' permittivity ε∞, in the RPA on HSE06's orbitals, is 5.3 on the finest mesh, and 4.8 on the one before. The quasiparticles' weights Z are 0.75 at the top and 0.78 at the bottom.", "Convergence: meshes of 4, 8 and 12 k-points, with the screening and the empty bands cut off at 100 eV, put the two edge states 0.82 eV apart. Extrapolating the mesh changes that by +0.13 eV, and extrapolating the basis by +0.10 eV. These steps are numerical, and only their sum is G₀W₀'s gap. The basis's effect was found by G₀W₀ from r²SCAN+U on a coarse mesh, in the chemical cell with parallel spins, with cutoffs of up to 390 eV, and carried to these states by a fit on their orbitals. The gap's numerical error is about ±0.26 eV, mostly from the k-mesh.", "With spin–orbit coupling and the spins along c, the gap is 1.00 eV. The shifts are those of like states in self-consistent r²SCAN+U, at the edges' k-points and others near them in energy. That run has a U of 4 eV, starts from the collinear filling of the d orbitals, and tries no other. These values with the coupling are unsure, since on W the coupling may be strong enough to reorder a shell or to bring another level to the gap, which such shifts would miss.", "HSE06 can hold up moments and open a false gap in a compound of a 4d or 5d metal that is really a metal, as many ruthenates and molybdates are.", "The remaining notes are on the crystal's structure and ground state.", "The crystal's relaxation began in space group I4/mmm with 10 atoms in the primitive cell, and didn't keep that symmetry.", "The lowest calculated mixture of competing phases rests on the fitted energy of W, with which that metal's compounds are usually off by 0.1 eV for each of its atoms, and seldom by over 0.3. Alloys and other metal-rich compounds of W are left out in r²SCAN+U, and one of them might lower the mixture."]}, "run_times": {"this_property": ["Our DFT code, r²SCAN+U single point with band energies (20 atoms, 168 k-points, bands at 6 k-points, spin-polarised): 35 s on 16 vCPUs (AMD EPYC)."]}}